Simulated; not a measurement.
{"formula": "AgGaSe2", "space_group": "I-42d", "property": "the elastic constants, and the bulk, shear and Young's moduli", "method": {"name": "small strains, starting from the crystal as relaxed in r²SCAN", "program": "our DFT code", "run_in": "r²SCAN", "as_run": ["Our DFT code strained the relaxed crystal, in r²SCAN."], "in_general": "The cell is strained slightly along each independent direction, its atoms are relaxed, and the elastic constants are read from the stresses, in the ground state's own method and magnetic order. The moduli are Hill's means for a dense polycrystal at 0 K. They say how a perfect crystal gives at first, and nothing of when it yields or breaks. Our DFT code, VASP or ABINIT gives the forces and stresses, and our own scripts fit the constants to them. Outside our DFT code they also relax the atoms, and they correct VASP's stress for its cutoff."}, "notes": ["Our DFT code strained the relaxed crystal, in r²SCAN."], "structure": {"cell": {"a": 6.016, "c": 10.995}, "sites": [["Ag", "4a", 0, 0, 0], ["Ga", "4b", 0, 0, 0.5], ["Se", "8d", 0.2823, 0.25, 0.125]], "relaxed_in": "r²SCAN", "starting_structure": "a measured one from the Crystallography Open Database"}, "values": {"bulk_modulus_in_GPa": 57, "shear_modulus_in_GPa": 17, "Young's_modulus_in_GPa": 47}, "notes_on_the_results": {"notes": ["Elastic constants in GPa (atoms relaxed under strains of about 1%, x along a and y in the plane of a and b): C₁₁ = 76.5, C₁₂ = 49.7, C₁₃ = 49.9, C₃₃ = 66.7, C₄₄ = 20.6, C₆₆ = 27.0.", "A polycrystal, by Hill's mean: bulk modulus 57.5 GPa, shear modulus 17.2 GPa, Young's modulus 47.0 GPa, Poisson's ratio 0.36."]}, "run_times": {"this_calculation": ["Our DFT code, r²SCAN relaxation in a fixed cell for the elastic constants, 4 runs (8 atoms, 245 k-points): from 38 s (4 steps) to 89 s (5 steps) on 16 vCPUs, summing to 4.7 min.", "Our DFT code, r²SCAN relaxation in a fixed cell for the elastic constants (8 atoms, 245 k-points, 1 step): 50 s on 4 vCPUs (AMD EPYC).", "Our DFT code, r²SCAN single point for the elastic constants (8 atoms, 245 k-points): 21 s on 4 vCPUs (Intel Xeon).", "Together these used 79 vCPU-minutes."]}}